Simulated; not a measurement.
{"series": "Ions by the loss of X from HfX3, in the gas", "what_changes": "the ligand X", "about": "These values are gathered from the members' own records, and the series may have further members that aren't given here. A pair of members is compared in the methods that have both. The methods disagree on it if two put it in opposite orders, each by more than any stated margin, and it's otherwise too close to tell if one is within that margin. Signs are counted likewise. A percentage is null where the mean size is within the margin. Agreement between methods doesn't show that they're right.", "quantities": [{"quantity": "the threshold at 0 K of dissociative attachment, with the electron on what is lost, in eV", "methods_and_checks": ["A threshold is the least energy that an electron has to bring for the parts at rest, with no barrier or resonance calculated, and a negative one means that the step gives out energy. Single points in PySCF, in a triple-zeta basis with diffuse functions (quadruple zeta for CCSD(T)), on ωB97X-D3(BJ) structures, with a shared spin–orbit shift and, unless the value is vertical, zero-point energy. A member may never have been made. Each ion has the lowest form that any start reached. Other isomers weren't searched for, and may lie lower. Thresholds of attachment aren't checked against measurements."], "members": [{"member": "e⁻ + HfH3 → HfH2 + H⁻ (X = H)", "note": "In ωB97M-V, HfH2 is a mixture of spins (⟨S²⟩ is 0.32, against 0.00 for a pure singlet), and no energy is corrected for that.", "ωB97M-V": 2.38, "PBE0-D3(BJ)": 2.53, "r²SCAN-D4": 2.51, "B2GP-PLYP-D3(BJ)": 2.65, "CCSD(T)": 2.4}, {"member": "e⁻ + HfMe3 → HfMe2 + CH3⁻ (X = Me)", "ωB97M-V": 3.0, "PBE0-D3(BJ)": 3.21, "r²SCAN-D4": 3.24, "B2GP-PLYP-D3(BJ)": 3.1, "CCSD(T)": 2.87}, {"member": "e⁻ + HfF3 → HfF2 + F⁻ (X = F)", "ωB97M-V": 3.24, "PBE0-D3(BJ)": 3.53, "r²SCAN-D4": 3.67, "B2GP-PLYP-D3(BJ)": 3.34, "CCSD(T)": 3.2}, {"member": "e⁻ + HfCl3 → HfCl2 + Cl⁻ (X = Cl)", "note": "In the reference determinant of CCSD(T), HfCl2 is a mixture of spins (⟨S²⟩ is 0.51, against 0.00 for a pure singlet), which makes CCSD(T) and B2GP-PLYP-D3(BJ) less sure.", "ωB97M-V": 1.46, "PBE0-D3(BJ)": 1.72, "r²SCAN-D4": 1.85, "B2GP-PLYP-D3(BJ)": 1.7, "CCSD(T)": 1.57}, {"member": "e⁻ + HfBr3 → HfBr2 + Br⁻ (X = Br)", "note": "In ωB97M-V, HfBr2 is a mixture of spins (⟨S²⟩ is 0.19, against 0.00 for a pure singlet), and no energy is corrected for that.", "ωB97M-V": 1.05, "PBE0-D3(BJ)": 1.3, "r²SCAN-D4": 1.41, "B2GP-PLYP-D3(BJ)": 1.32, "CCSD(T)": 1.16}, {"member": "e⁻ + HfI3 → HfI2 + I⁻ (X = I)", "note": "In ωB97M-V, HfI2 is a mixture of spins (⟨S²⟩ is 0.25, against 0.00 for a pure singlet), and no energy is corrected for that.", "ωB97M-V": 0.54, "PBE0-D3(BJ)": 0.81, "r²SCAN-D4": 0.88, "B2GP-PLYP-D3(BJ)": 0.9, "CCSD(T)": 0.68}, {"member": "e⁻ + Hf(NCO)3 → Hf(NCO)2 + NCO⁻ (X = NCO, isocyanato)", "ωB97M-V": 1.71, "PBE0-D3(BJ)": 1.98, "r²SCAN-D4": 2.13, "B2GP-PLYP-D3(BJ)": 1.85}, {"member": "e⁻ + Hf(NH2)3 → Hf(NH2)2 + NH2⁻ (X = NH2, amido)", "ωB97M-V": 3.58, "PBE0-D3(BJ)": 3.85, "r²SCAN-D4": 4.13, "B2GP-PLYP-D3(BJ)": 3.66, "CCSD(T)": 3.46}, {"member": "e⁻ + Hf(NMe2)3 → Hf(NMe2)2 + NMe2⁻ (X = NMe2, dimethylamido)", "ωB97M-V": 3.16, "PBE0-D3(BJ)": 3.35, "r²SCAN-D4": 3.52, "B2GP-PLYP-D3(BJ)": 3.33}, {"member": "e⁻ + Hf(NEtMe)3 → Hf(NEtMe)2 + NEtMe⁻ (X = NEtMe, ethylmethylamido)", "ωB97M-V": 3.21, "PBE0-D3(BJ)": 3.39, "r²SCAN-D4": 3.57, "B2GP-PLYP-D3(BJ)": 3.31}, {"member": "e⁻ + Hf(NEt2)3 → Hf(NEt2)2 + NEt2⁻ (X = NEt2, diethylamido)", "ωB97M-V": 3.17, "PBE0-D3(BJ)": 3.37, "r²SCAN-D4": 3.52, "B2GP-PLYP-D3(BJ)": 3.3}, {"member": "e⁻ + Hf(OH)3 → Hf(OH)2 + OH⁻ (X = OH, hydroxo)", "ωB97M-V": 3.63, "PBE0-D3(BJ)": 3.9, "r²SCAN-D4": 4.25, "B2GP-PLYP-D3(BJ)": 3.72, "CCSD(T)": 3.56}, {"member": "e⁻ + Hf(OMe)3 → Hf(OMe)2 + OCH3⁻ (X = OMe, methoxo)", "ωB97M-V": 3.25, "PBE0-D3(BJ)": 3.47, "r²SCAN-D4": 3.8, "B2GP-PLYP-D3(BJ)": 3.38, "CCSD(T)": 3.27}, {"member": "e⁻ + Hf(OEt)3 → Hf(OEt)2 + OEt⁻ (X = OEt, ethoxo)", "ωB97M-V": 3.17, "PBE0-D3(BJ)": 3.36, "r²SCAN-D4": 3.64, "B2GP-PLYP-D3(BJ)": 3.29}, {"member": "e⁻ + Hf(OiPr)3 → Hf(OiPr)2 + OiPr⁻ (X = OiPr, isopropoxo)", "ωB97M-V": 3.11, "PBE0-D3(BJ)": 3.31, "r²SCAN-D4": 3.59, "B2GP-PLYP-D3(BJ)": 3.22}, {"member": "e⁻ + Hf(OtBu)3 → Hf(OtBu)2 + OtBu⁻ (X = OtBu, tert-butoxo)", "ωB97M-V": 3.11, "PBE0-D3(BJ)": 3.3, "r²SCAN-D4": 3.58, "B2GP-PLYP-D3(BJ)": 3.22}, {"member": "e⁻ + Hf(SH)3 → Hf(SH)2 + SH⁻ (X = SH, sulfanyl)", "ωB97M-V": 1.53, "PBE0-D3(BJ)": 1.8, "r²SCAN-D4": 1.92, "B2GP-PLYP-D3(BJ)": 1.72, "CCSD(T)": 1.53}], "agreement": {"margin": 0.05, "all methods": {"on_each_member's_sign": {"agree": 17, "disagree": 0}, "on_each_pair's_order": {"agree": 113, "disagree": 5, "too_close_to_tell": 18}}, "PBE0-D3(BJ) against ωB97M-V": {"on_each_member's_sign": {"agree": 17, "disagree": 0}, "on_each_pair's_order": {"agree": 122, "disagree": 0, "too_close_to_tell": 14}, "mean_difference": 0.228, "mean_absolute_difference_as_percent_of_the_mean_size": 8.8, "mean_absolute_difference_in_changes_between_members_as_percent_of_their_mean_size": 4.7}, "r²SCAN-D4 against ωB97M-V": {"on_each_member's_sign": {"agree": 17, "disagree": 0}, "on_each_pair's_order": {"agree": 117, "disagree": 2, "too_close_to_tell": 17}, "mean_difference": 0.406, "mean_absolute_difference_as_percent_of_the_mean_size": 15.6, "mean_absolute_difference_in_changes_between_members_as_percent_of_their_mean_size": 12.7}, "B2GP-PLYP-D3(BJ) against ωB97M-V": {"on_each_member's_sign": {"agree": 17, "disagree": 0}, "on_each_pair's_order": {"agree": 118, "disagree": 0, "too_close_to_tell": 18}, "mean_difference": 0.159, "mean_absolute_difference_as_percent_of_the_mean_size": 6.1, "mean_absolute_difference_in_changes_between_members_as_percent_of_their_mean_size": 8.3}, "CCSD(T) against ωB97M-V": {"on_each_member's_sign": {"agree": 10, "disagree": 0}, "on_each_pair's_order": {"agree": 42, "disagree": 0, "too_close_to_tell": 3}, "mean_difference": 0.004, "mean_absolute_difference_as_percent_of_the_mean_size": 3.2, "mean_absolute_difference_in_changes_between_members_as_percent_of_their_mean_size": 8.5}}}, {"quantity": "the threshold at 0 K of dissociative ionisation, in eV", "methods_and_checks": ["A threshold is the least energy that an electron has to bring for the parts at rest, with no barrier or resonance calculated, and a negative one means that the step gives out energy. Single points in PySCF, in a triple-zeta basis with diffuse functions (quadruple zeta for CCSD(T)), on ωB97X-D3(BJ) structures, with a shared spin–orbit shift and, unless the value is vertical, zero-point energy. A member may never have been made. Each ion has the lowest form that any start reached. Other isomers weren't searched for, and may lie lower. The check that follows covers only the members that are marked as within it. On 16 measured thresholds of dissociative ionisation (of halomethanes, three hydrides and three carbonyls), ωB97M-V is off by a mean of 0.25 eV (2.1%), which passes the limit of 3% that was set beforehand, as do its trends."], "members": [{"member": "e⁻ + HfH3 → HfH2⁺ + H + 2 e⁻ (X = H)", "ωB97M-V": 10.21, "PBE0-D3(BJ)": 10.14, "r²SCAN-D4": 10.27, "B2GP-PLYP-D3(BJ)": 10.12, "CCSD(T)": 10.21}, {"member": "e⁻ + HfMe3 → HfMe2⁺ + CH3 + 2 e⁻ (X = Me)", "ωB97M-V": 9.5, "PBE0-D3(BJ)": 9.4, "r²SCAN-D4": 9.34, "B2GP-PLYP-D3(BJ)": 9.38, "CCSD(T)": 9.52}, {"member": "e⁻ + HfF3 → HfF2⁺ + F + 2 e⁻ (X = F)", "ωB97M-V": 14.35, "PBE0-D3(BJ)": 14.27, "r²SCAN-D4": 14.44, "B2GP-PLYP-D3(BJ)": 14.38, "CCSD(T)": 14.41}, {"member": "e⁻ + HfCl3 → HfCl2⁺ + Cl + 2 e⁻ (X = Cl)", "ωB97M-V": 12.71, "PBE0-D3(BJ)": 12.64, "r²SCAN-D4": 12.76, "B2GP-PLYP-D3(BJ)": 12.68, "CCSD(T)": 12.71}, {"member": "e⁻ + HfBr3 → HfBr2⁺ + Br + 2 e⁻ (X = Br)", "ωB97M-V": 11.85, "PBE0-D3(BJ)": 11.85, "r²SCAN-D4": 11.98, "B2GP-PLYP-D3(BJ)": 11.88, "CCSD(T)": 11.92}, {"member": "e⁻ + HfI3 → HfI2⁺ + I + 2 e⁻ (X = I)", "ωB97M-V": 10.9, "PBE0-D3(BJ)": 10.9, "r²SCAN-D4": 10.97, "B2GP-PLYP-D3(BJ)": 10.92, "CCSD(T)": 10.9}, {"member": "e⁻ + Hf(NCO)3 → Hf(NCO)2⁺ + NCO + 2 e⁻ (X = NCO, isocyanato)", "ωB97M-V": 12.39, "PBE0-D3(BJ)": 12.33, "r²SCAN-D4": 12.35, "B2GP-PLYP-D3(BJ)": 12.51}, {"member": "e⁻ + Hf(NH2)3 → Hf(NH2)2⁺ + NH2 + 2 e⁻ (X = NH2, amido)", "ωB97M-V": 10.61, "PBE0-D3(BJ)": 10.49, "r²SCAN-D4": 10.54, "B2GP-PLYP-D3(BJ)": 10.56, "CCSD(T)": 10.66}, {"member": "e⁻ + Hf(NMe2)3 → Hf(NMe2)2⁺ + NMe2 + 2 e⁻ (X = NMe2, dimethylamido)", "ωB97M-V": 9.5, "PBE0-D3(BJ)": 9.36, "r²SCAN-D4": 9.36, "B2GP-PLYP-D3(BJ)": 9.51}, {"member": "e⁻ + Hf(NEtMe)3 → Hf(NEtMe)2⁺ (rearranged) + NEtMe + 2 e⁻ (X = NEtMe, ethylmethylamido)", "note": "Hf(NEtMe)2⁺ has 2 new Hf–C contacts at a bonding distance (2.64 Å). So this value isn't comparable with an intact ion's.", "ωB97M-V": 9.09, "PBE0-D3(BJ)": 8.96, "r²SCAN-D4": 8.9, "B2GP-PLYP-D3(BJ)": 9.13}, {"member": "e⁻ + Hf(NEt2)3 → Hf(NEt2)2⁺ (rearranged) + NEt2 + 2 e⁻ (X = NEt2, diethylamido)", "note": "Hf(NEt2)2⁺ has 2 new Hf–C contacts at a bonding distance (2.66 Å). So this value isn't comparable with an intact ion's.", "ωB97M-V": 9.04, "PBE0-D3(BJ)": 8.9, "r²SCAN-D4": 8.84, "B2GP-PLYP-D3(BJ)": 9.09}, {"member": "e⁻ + Hf(OH)3 → Hf(OH)2⁺ + OH + 2 e⁻ (X = OH, hydroxo)", "ωB97M-V": 12.0, "PBE0-D3(BJ)": 11.85, "r²SCAN-D4": 11.96, "B2GP-PLYP-D3(BJ)": 12.0, "CCSD(T)": 12.07}, {"member": "e⁻ + Hf(OMe)3 → Hf(OMe)2⁺ + OCH3 + 2 e⁻ (X = OMe, methoxo)", "ωB97M-V": 11.03, "PBE0-D3(BJ)": 10.85, "r²SCAN-D4": 10.92, "B2GP-PLYP-D3(BJ)": 11.03, "CCSD(T)": 11.16}, {"member": "e⁻ + Hf(OEt)3 → Hf(OEt)2⁺ + OEt + 2 e⁻ (X = OEt, ethoxo)", "note": "OEt keeps 1 imaginary mode, of up to 64i cm⁻¹, which pushing the atoms that way didn't remove.", "ωB97M-V": 10.93, "PBE0-D3(BJ)": 10.73, "r²SCAN-D4": 10.81, "B2GP-PLYP-D3(BJ)": 10.93}, {"member": "e⁻ + Hf(OiPr)3 → Hf(OiPr)2⁺ + OiPr + 2 e⁻ (X = OiPr, isopropoxo)", "ωB97M-V": 10.94, "PBE0-D3(BJ)": 10.71, "r²SCAN-D4": 10.8, "B2GP-PLYP-D3(BJ)": 10.93}, {"member": "e⁻ + Hf(OtBu)3 → Hf(OtBu)2⁺ + OtBu + 2 e⁻ (X = OtBu, tert-butoxo)", "ωB97M-V": 10.93, "PBE0-D3(BJ)": 10.68, "r²SCAN-D4": 10.77, "B2GP-PLYP-D3(BJ)": 10.91}, {"member": "e⁻ + Hf(SH)3 → Hf(SH)2⁺ + SH + 2 e⁻ (X = SH, sulfanyl)", "ωB97M-V": 11.02, "PBE0-D3(BJ)": 10.94, "r²SCAN-D4": 11.0, "B2GP-PLYP-D3(BJ)": 10.94, "CCSD(T)": 11.05}], "agreement": {"margin": 0.05, "all methods": {"on_each_member's_sign": {"agree": 17, "disagree": 0}, "on_each_pair's_order": {"agree": 121, "disagree": 1, "too_close_to_tell": 14}}, "PBE0-D3(BJ) against ωB97M-V": {"on_each_member's_sign": {"agree": 17, "disagree": 0}, "on_each_pair's_order": {"agree": 124, "disagree": 0, "too_close_to_tell": 12}, "mean_difference": -0.118, "mean_absolute_difference_as_percent_of_the_mean_size": 1.1, "mean_absolute_difference_in_changes_between_members_as_percent_of_their_mean_size": 5.3}, "r²SCAN-D4 against ωB97M-V": {"on_each_member's_sign": {"agree": 17, "disagree": 0}, "on_each_pair's_order": {"agree": 124, "disagree": 0, "too_close_to_tell": 12}, "mean_difference": -0.0582, "mean_absolute_difference_as_percent_of_the_mean_size": 1.0, "mean_absolute_difference_in_changes_between_members_as_percent_of_their_mean_size": 8.0}, "B2GP-PLYP-D3(BJ) against ωB97M-V": {"on_each_member's_sign": {"agree": 17, "disagree": 0}, "on_each_pair's_order": {"agree": 123, "disagree": 0, "too_close_to_tell": 13}, "mean_difference": -0.00588, "mean_absolute_difference_as_percent_of_the_mean_size": 0.4, "mean_absolute_difference_in_changes_between_members_as_percent_of_their_mean_size": 4.2}, "CCSD(T) against ωB97M-V": {"on_each_member's_sign": {"agree": 10, "disagree": 0}, "on_each_pair's_order": {"agree": 44, "disagree": 0, "too_close_to_tell": 1}, "mean_difference": 0.043, "mean_absolute_difference_as_percent_of_the_mean_size": 0.4, "mean_absolute_difference_in_changes_between_members_as_percent_of_their_mean_size": 3.0}}}, {"quantity": "the threshold at 0 K of dissociative attachment, with the electron on what remains, in eV", "methods_and_checks": ["A threshold is the least energy that an electron has to bring for the parts at rest, with no barrier or resonance calculated, and a negative one means that the step gives out energy. Single points in PySCF, in a triple-zeta basis with diffuse functions (quadruple zeta for CCSD(T)), on ωB97X-D3(BJ) structures, with a shared spin–orbit shift and, unless the value is vertical, zero-point energy. A member may never have been made. Each ion has the lowest form that any start reached. Other isomers weren't searched for, and may lie lower. Thresholds of attachment aren't checked against measurements."], "members": [{"member": "e⁻ + HfH3 → HfH2⁻ + H (X = H)", "note": "In the reference determinant of B2GP-PLYP-D3(BJ), HfH2⁻ is a mixture of spins (⟨S²⟩ is 1.10, against 0.75 for a pure doublet), which makes B2GP-PLYP-D3(BJ) less sure.", "ωB97M-V": 2.61, "PBE0-D3(BJ)": 2.53, "r²SCAN-D4": 2.57, "B2GP-PLYP-D3(BJ)": 2.65, "CCSD(T)": 2.45}, {"member": "e⁻ + HfMe3 → HfMe2⁻ + CH3 (X = Me)", "ωB97M-V": 2.74, "PBE0-D3(BJ)": 2.74, "r²SCAN-D4": 2.69, "B2GP-PLYP-D3(BJ)": 2.7, "CCSD(T)": 2.53}, {"member": "e⁻ + HfF3 → HfF2⁻ + F (X = F)", "ωB97M-V": 5.78, "PBE0-D3(BJ)": 5.84, "r²SCAN-D4": 6.1, "B2GP-PLYP-D3(BJ)": 5.86, "CCSD(T)": 5.78}, {"member": "e⁻ + HfCl3 → HfCl2⁻ + Cl (X = Cl)", "ωB97M-V": 3.79, "PBE0-D3(BJ)": 3.96, "r²SCAN-D4": 4.18, "B2GP-PLYP-D3(BJ)": 3.86, "CCSD(T)": 3.75}, {"member": "e⁻ + HfBr3 → HfBr2⁻ + Br (X = Br)", "ωB97M-V": 2.93, "PBE0-D3(BJ)": 3.21, "r²SCAN-D4": 3.44, "B2GP-PLYP-D3(BJ)": 3.13, "CCSD(T)": 2.97}, {"member": "e⁻ + HfI3 → HfI2⁻ + I (X = I)", "note": "The spin–orbit shift, which is only rough for a transition metal's ions, is 0.36 eV for this value.", "ωB97M-V": 1.99, "PBE0-D3(BJ)": 2.35, "r²SCAN-D4": 2.52, "B2GP-PLYP-D3(BJ)": 2.3, "CCSD(T)": 2.09}, {"member": "e⁻ + Hf(NCO)3 → Hf(NCO)2⁻ + NCO (X = NCO, isocyanato)", "ωB97M-V": 3.95, "PBE0-D3(BJ)": 4.14, "r²SCAN-D4": 4.26, "B2GP-PLYP-D3(BJ)": 4.16}, {"member": "e⁻ + Hf(NH2)3 → Hf(NH2)2⁻ + NH2 (X = NH2, amido)", "ωB97M-V": 4.21, "PBE0-D3(BJ)": 4.18, "r²SCAN-D4": 4.24, "B2GP-PLYP-D3(BJ)": 4.22, "CCSD(T)": 4.07}, {"member": "e⁻ + Hf(NMe2)3 → Hf(NMe2)2⁻ + NMe2 (X = NMe2, dimethylamido)", "ωB97M-V": 3.72, "PBE0-D3(BJ)": 3.66, "r²SCAN-D4": 3.67, "B2GP-PLYP-D3(BJ)": 3.85}, {"member": "e⁻ + Hf(NEtMe)3 → Hf(NEtMe)2⁻ + NEtMe (X = NEtMe, ethylmethylamido)", "ωB97M-V": 3.76, "PBE0-D3(BJ)": 3.72, "r²SCAN-D4": 3.71, "B2GP-PLYP-D3(BJ)": 3.9}, {"member": "e⁻ + Hf(NEt2)3 → Hf(NEt2)2⁻ + NEt2 (X = NEt2, diethylamido)", "note": "In the reference determinant of B2GP-PLYP-D3(BJ), Hf(NEt2)2⁻ is a mixture of spins (⟨S²⟩ is 0.90, against 0.75 for a pure doublet), which makes B2GP-PLYP-D3(BJ) less sure.", "ωB97M-V": 3.8, "PBE0-D3(BJ)": 3.77, "r²SCAN-D4": 3.75, "B2GP-PLYP-D3(BJ)": 4.0}, {"member": "e⁻ + Hf(OH)3 → Hf(OH)2⁻ + OH (X = OH, hydroxo)", "ωB97M-V": 5.23, "PBE0-D3(BJ)": 5.23, "r²SCAN-D4": 5.37, "B2GP-PLYP-D3(BJ)": 5.31, "CCSD(T)": 5.19}, {"member": "e⁻ + Hf(OMe)3 → Hf(OMe)2⁻ + OCH3 (X = OMe, methoxo)", "ωB97M-V": 4.61, "PBE0-D3(BJ)": 4.58, "r²SCAN-D4": 4.69, "B2GP-PLYP-D3(BJ)": 4.78, "CCSD(T)": 4.68}, {"member": "e⁻ + Hf(OEt)3 → Hf(OEt)2⁻ + OEt (X = OEt, ethoxo)", "note": "OEt keeps 1 imaginary mode, of up to 64i cm⁻¹, which pushing the atoms that way didn't remove.", "ωB97M-V": 4.62, "PBE0-D3(BJ)": 4.6, "r²SCAN-D4": 4.7, "B2GP-PLYP-D3(BJ)": 4.81}, {"member": "e⁻ + Hf(OiPr)3 → Hf(OiPr)2⁻ + OiPr (X = OiPr, isopropoxo)", "ωB97M-V": 4.71, "PBE0-D3(BJ)": 4.69, "r²SCAN-D4": 4.79, "B2GP-PLYP-D3(BJ)": 4.89}, {"member": "e⁻ + Hf(OtBu)3 → Hf(OtBu)2⁻ + OtBu (X = OtBu, tert-butoxo)", "ωB97M-V": 4.74, "PBE0-D3(BJ)": 4.71, "r²SCAN-D4": 4.81, "B2GP-PLYP-D3(BJ)": 4.93}, {"member": "e⁻ + Hf(SH)3 → Hf(SH)2⁻ + SH (X = SH, sulfanyl)", "ωB97M-V": 2.66, "PBE0-D3(BJ)": 2.79, "r²SCAN-D4": 2.91, "B2GP-PLYP-D3(BJ)": 2.71, "CCSD(T)": 2.62}], "agreement": {"margin": 0.05, "all methods": {"on_each_member's_sign": {"agree": 17, "disagree": 0}, "on_each_pair's_order": {"agree": 124, "disagree": 2, "too_close_to_tell": 10}}, "PBE0-D3(BJ) against ωB97M-V": {"on_each_member's_sign": {"agree": 17, "disagree": 0}, "on_each_pair's_order": {"agree": 127, "disagree": 0, "too_close_to_tell": 9}, "mean_difference": 0.05, "mean_absolute_difference_as_percent_of_the_mean_size": 2.3, "mean_absolute_difference_in_changes_between_members_as_percent_of_their_mean_size": 11.4}, "r²SCAN-D4 against ωB97M-V": {"on_each_member's_sign": {"agree": 17, "disagree": 0}, "on_each_pair's_order": {"agree": 126, "disagree": 1, "too_close_to_tell": 9}, "mean_difference": 0.15, "mean_absolute_difference_as_percent_of_the_mean_size": 4.6, "mean_absolute_difference_in_changes_between_members_as_percent_of_their_mean_size": 18.7}, "B2GP-PLYP-D3(BJ) against ωB97M-V": {"on_each_member's_sign": {"agree": 17, "disagree": 0}, "on_each_pair's_order": {"agree": 126, "disagree": 0, "too_close_to_tell": 10}, "mean_difference": 0.13, "mean_absolute_difference_as_percent_of_the_mean_size": 3.5, "mean_absolute_difference_in_changes_between_members_as_percent_of_their_mean_size": 8.5}, "CCSD(T) against ωB97M-V": {"on_each_member's_sign": {"agree": 10, "disagree": 0}, "on_each_pair's_order": {"agree": 43, "disagree": 1, "too_close_to_tell": 1}, "mean_difference": -0.042, "mean_absolute_difference_as_percent_of_the_mean_size": 2.3, "mean_absolute_difference_in_changes_between_members_as_percent_of_their_mean_size": 8.0}}}]}